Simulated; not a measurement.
{"material": "amorphous Si₆₁Y₃₉ oxide", "nominal_atomic_percent": {"O": 64.35, "Si": 21.75, "Y": 13.9}, "how_its_cells_were_made": "The learned potential PET-MAD-S 1.6 cooled 6 melts of about 101 atoms (starting temperature 3900 to 4200 K) at 86 to 92 K/ps, with its pressure corrected to DFT's, to 45% of their starting temperature, and then to 300 K in a few ps. VASP, in r²SCAN+rVV10 without spin, then relaxed each glass's atoms and volume at 0 K. Springs kept the hot anions from pairing. So fast a quench leaves more disorder than a real glass has, and the composition may really crystallise or unmix.", "cell": "Number 6 of 6. One cell's values scatter about the glass's.", "atoms_in_the_cell": {"O": 65, "Si": 22, "Y": 14}, "structure": {"method": "A learned potential's quench, last relaxed in r²SCAN+rVV10 by our DFT code.", "cubic_cell_side_angstrom": 11.081, "positions_angstrom": {"O": [[4.32, 8.11, 0.31], [7.95, 2.98, 4.58], [7.16, 0.8, 3.13], [9.21, 6.61, 1.35], [3.28, 6.03, 1.68], [7.92, 9.29, 6.63], [6.12, 8.4, 4.75], [9.22, 10.28, 9.02], [6.37, 9.55, 2.31], [5.96, 4.71, 3.11], [8.19, 1.73, 9.63], [10.33, 3.95, 2.4], [4.32, 3.32, 7.91], [2.03, 6.45, 10.51], [6.97, 4.07, 9.49], [3.32, 9.57, 9.5], [0.27, 1.71, 7.5], [9.37, 6.42, 7.93], [4.07, 3.7, 10.46], [10.06, 6.84, 3.72], [9.8, 4.84, 5.35], [7.82, 3.62, 1.33], [4.94, 5.66, 5.87], [6.02, 7.55, 7.14], [0.72, 10.77, 3.41], [4.05, 9.54, 3.37], [5.76, 1.49, 5.03], [8.38, 0.7, 5.57], [5.15, 7.23, 2.68], [9.74, 5.34, 10.26], [2.24, 2.6, 9.11], [4.36, 10.67, 0.53], [4.37, 6.18, 8.48], [10.28, 7.93, 10.3], [2.99, 7.31, 6.7], [8.82, 9.53, 4.22], [6.7, 10.71, 10.11], [10.35, 10.17, 6.35], [1.35, 4.42, 0.94], [9.07, 0.05, 0.26], [7.4, 2.66, 7.22], [1.91, 3.82, 3.42], [4.09, 2.61, 2.53], [2.83, 1.13, 4.22], [8.31, 6.98, 5.56], [4.64, 1.19, 9.54], [2.28, 6.93, 4.23], [0.17, 7.13, 6.04], [2.02, 9.45, 0.79], [7.78, 7.32, 10.32], [0.9, 9.1, 8.67], [10.89, 2.29, 10.18], [0.55, 4.99, 8.28], [1.66, 9.15, 5.27], [10.39, 8.92, 1.89], [11.06, 1.83, 4.64], [0.85, 1.98, 2.01], [2.6, 10.89, 7.33], [9.66, 1.04, 2.52], [5.6, 5.84, 0.38], [3.73, 3.54, 4.98], [9.34, 3.75, 8.27], [1.3, 0.27, 9.61], [5.94, 1.46, 0.83], [0.83, 6.89, 1.84]], "Si": [[8.26, 0.1, 9.92], [1.81, 5.97, 0.9], [3.9, 2.6, 9.29], [1.77, 7.59, 5.61], [5.45, 0.48, 10.75], [5.46, 8.72, 3.29], [3.43, 9.43, 0.01], [0.8, 1.78, 9.04], [8.93, 10.22, 5.64], [7.89, 3.05, 8.68], [4.65, 6.82, 1.18], [10.1, 5.17, 8.66], [9.89, 6.43, 5.32], [2.09, 10.2, 8.64], [7.31, 1.49, 4.56], [0.8, 3.6, 2.24], [7.11, 8.03, 5.97], [0.03, 1.12, 3.18], [10.37, 7.34, 2.22], [9.22, 6.81, 10.77], [3.07, 2.65, 3.81], [4.53, 6.74, 6.98]], "Y": [[8.22, 4.64, 3.12], [10.04, 8.54, 7.96], [9.71, 2.77, 6.15], [1.88, 9.02, 3.04], [2.53, 5.01, 9.04], [5.65, 3.65, 1.12], [1.24, 0.22, 5.75], [11.03, 9.85, 10.83], [6.36, 6.1, 9.43], [8.44, 10.27, 2.29], [4.97, 0.57, 2.85], [9.48, 2.41, 0.73], [4.0, 5.42, 3.89], [5.53, 3.35, 6.19]]}}, "density": {"method": "The volume that VASP's r²SCAN+rVV10 gave after the learned potential's quench.", "known_error": "It was 4% from the measured density (root mean square) in 45 oxide glasses and dense films.", "g_per_cm3": 3.54}, "thermal_conductivity": {"method": "Calculated by the harmonic theory of Allen and Feldman, in r²SCAN+rVV10 without spin, by our plane-wave PAW DFT code. That relaxed the cell's atoms again at its volume, to 0.003 eV/Å, and found its force constants by perturbation theory, at 500 eV and Γ. They were interpolated to 4×4×4 wavevectors, with the long-ranged forces of the Born charges. A mode's diffusivity sums its couplings to the others by the heat flux, and we gave that sum's delta function a Gaussian's standard deviation of 1.3 meV, which is four spacings of the lower half of the modes. The modes have Bose–Einstein statistics, and the structure is frozen at every temperature. Anharmonicity, the long free paths of sound waves, any electrons' heat and a film's interfaces are left out.", "known_error": "It usually reads low, and it failed its check on films. For about 55 bulk oxide glasses at room temperature, it gave a median 0.8 of the measured value, and 0.65 to 1.1 for eight in ten. About a quarter of those were measured as diffusivities, which we multiplied by our own heat capacities. For 19 oxide and nitride films the median was 0.8 too, but that range was 0.5 to 1.6, and it predicted the changes between one laboratory's films no better than assuming none. In–Zn and In–Ga–Zn oxides read 0.45 to 0.75, and no oxide of Hf or Zr could be checked. Other temperatures are nearly unchecked, and the cold values can be much lower still, as Si₃N₄'s was at 100 K.", "cautions": ["Some of these results are doubtful; see the notes after them."], "at_300_k_w_per_m_k": 0.744, "along_x_y_and_z_at_300_k_w_per_m_k": [0.865, 0.704, 0.663], "by_temperature_w_per_m_k": {"100 K": 0.407, "150 K": 0.542, "200 K": 0.632, "250 K": 0.696, "300 K": 0.744, "400 K": 0.81, "500 K": 0.851, "600 K": 0.878}, "notes_on_the_results": {"cautions": ["In this cell, some interpolated modes away from Γ are imaginary, and are left out."]}}, "dielectric_response": {"method": "Perturbation theory in r²SCAN+rVV10 by our DFT code, on a shifted 2×2×2 mesh, with the ions' part from the harmonic modes at Γ. One soft mode can dominate that part in a cell.", "known_error": "These weren't themselves checked against measurements. In 356 oxide cells both constants were a median 2% above those of a method in VASP, whose static constant erred by about 25% against measured oxides. That one was 1.6 to 1.8 times too high for five of nine films with much La or Zr, and only 0.4 to 0.6 of the four highest measured constants, those of Nb₂O₅, SrTa₂O₆, LaLuO₃ and a bismuth borate.", "electronic_dielectric_constant": 2.87, "static_dielectric_constant": 10.5, "mean_born_charges_e": {"O": -1.89, "Si": 3.26, "Y": 3.64}}, "run_times": ["r²SCAN+rVV10 relaxation, perturbation theory with a field and Allen–Feldman sums in our DFT code (101 atoms): 523 s on 16 vCPUs (AMD EPYC)."]}